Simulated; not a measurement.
{"formula": "Rb2Pm2NpS6", "space_group": "C2/m", "property": "magnetic ground state among collinear orders", "method": {"name": "r²SCAN+rVV10", "program": "Our DFT code, and our DFT code for spin–orbit coupling", "known_error": "On compounds of Ce, Yb and the actinides in our tests, it told rightly whether a magnet has a net moment or is an antiferromagnet in 29 of 41, and gave moments to 30 of 43 that have no magnetic order."}, "notes": ["The moments are spins alone, and a site's is that within a sphere whose radius is about 0.4 of its atom's shortest bond.", "The values with spin–orbit coupling rest on a further run, with no atom moved and the spins started along c. All the others leave it out. A small change in an actinide's spin doesn't show that the coupling matters little.", "Pm is calculated as trivalent, with its 4f electrons held in the core, so their moment and levels are left out. Its PAW file is pslibrary's, regenerated with an added f projector that was set by agreement with VASP.", "A partly filled 5f shell has several states in r²SCAN, and a calculation can end in one that is up to 0.1 eV per atom above the lowest, with another gap and another ranking of the magnetic orders.", "The moments on neptunium are the spins alone, without the orbital moment, which opposes the spin and is usually as large or larger. The real moments on neptunium, and their order, may be quite different, or they may vanish.", "r²SCAN puts the filled 5f levels of neptunium too high and the empty ones too low, so the real gap may be much wider than r²SCAN's.", "With spin–orbit coupling a gap in r²SCAN+rVV10 is usually too narrow, so it needn't be nearer the real one than the gap without."], "caution": "Some of these results are doubtful; see the notes after them.", "values": {"magnetic_order_without_4f_moments": "antiferromagnetic", "kind_of_order_is_decided_in_this_method": false, "net_moment_without_4f_moments_μB_per_formula_unit": 0.0, "site_moments_without_4f_moments_μB": {"Np": [2.94, -2.94]}, "with_spin_orbit": {"sizes_of_spin_moments_without_4f_moments_μB": {"Np": 2.77}}, "without_it_on_the_same_k_points": {"sizes_of_spin_moments_without_4f_moments_μB": {"Np": 2.93}}, "list_of_orders_from_another_structure_or_filling": [{"order": "spins opposed in 1/4 of the Np–Np pairs at 7.06 Å, half at 7.09 Å and all at 8.13 Å", "energy_meV_per_magnetic_atom": -213}, {"order": "the ground state's order (spins opposed in half of the Np–Np pairs at 7.06 Å, all at 7.09 Å and none at 8.13 Å)", "energy_meV_per_magnetic_atom": -0.4}, {"order": "spins opposed in half of the Np–Np pairs at 7.06 Å, all at 7.09 Å and all at 8.13 Å", "energy_meV_per_magnetic_atom": -0.4}, {"order": "spins opposed in none of the Np–Np pairs at 7.06 Å, none at 7.09 Å and all at 8.13 Å", "energy_meV_per_magnetic_atom": -0.1}, {"order": "parallel spins", "energy_meV_per_magnetic_atom": 0}, {"order": "spins opposed in all of the Np–Np pairs at 7.06 Å, none at 7.09 Å and none at 8.13 Å", "energy_meV_per_magnetic_atom": 137}]}, "structure": {"cell": {"a": 7.104, "b": 12.245, "c": 8.098, "beta": 107.29}, "sites": [["Rb", "4g", 0, 0.17, 0], ["Pm", "4h", 0, 0.334, 0.5], ["Np", "2c", 0, 0, 0.5], ["S", "4i", 0.2539, 0, 0.3088], ["S", "8j", 0.2249, 0.1615, 0.6913]], "relaxed_in": "r²SCAN+rVV10", "starting_structure": "a calculated one from the Alexandria database"}, "ground_state": {"method": "r²SCAN+rVV10", "program": "Our DFT code, and our DFT code for spin–orbit coupling", "energy_above_hull_meV_per_atom": 15}, "notes_on_the_results": {"notes": ["By their coarse meshes of k-points, the list's energies can be several meV off.", "The runs in the list of orders had another structure, spin state or filling of the orbitals than the ground state, so their energies don't measure the coupling of its spins.", "Spins are opposed in half of the Np–Np pairs at 7.08 Å and in all at 7.10 Å. The spins form alternating (110) layers, 5.9 Å apart. With its spins parallel, the net moment is 3.00 μB per formula unit, which counts the spin outside the spheres too.", "This is the lowest state found from eight collinear starts. The list's distances and energies, per Np, are from rougher runs with fewer k-points, on the structure relaxed from parallel spins. With the two compared states relaxed and with the full k-points, this state lies 216 meV per Np below parallel spins. The order that is lowest in the list ends 0.1 meV per Np above this one. The list leaves out further states, from +213 up.", "The earlier builds can't add it with PAW files that hold 4f electrons in the core. The runs started from the ground state's moments, but not from its filling of the f orbitals, and may have ended in another. The two runs' gaps are 1.39 eV with the coupling and 1.55 eV without it, and the gap that is given adds that change to the ground state's own. The run with the coupling was started afresh, and also from the state without it. The starts ended within 0.1 meV per atom of each other, and the first is given.", "Its orders lie further apart than couplings of spins could put them, mostly by their fillings of the 5f orbitals, so the order is in doubt."]}}